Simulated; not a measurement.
{"formula": "Zr2TiNi3PdAs4", "space_group": "Pm", "property": "band gap", "method": {"name": "HSE06, without phonons or spin–orbit coupling", "program": "our DFT code", "known_error": "In our tests HSE06 closed several narrow gaps, of up to 0.3 eV, and an optical one of 0.75 eV. A zero can also be false where the real crystal has a lower symmetry."}, "values": {"band_gap_eV": 0.0}, "structure": {"cell": {"a": 6.35, "b": 3.78, "c": 7.374, "beta": 90.9}, "sites": [["Zr", "1a", 0, 0, 0], ["Zr", "1b", 0.0683, 0.5, 0.3735], ["Ti", "1a", 0.5004, 0, 0.873], ["Ni", "1a", 0.3852, 0, 0.2494], ["Ni", "1b", 0.1785, 0.5, 0.7472], ["Ni", "1b", 0.6724, 0.5, 0.1297], ["Pd", "1a", 0.9017, 0, 0.624], ["As", "1a", 0.3131, 0, 0.5706], ["As", "1a", 0.7551, 0, 0.3055], ["As", "1b", 0.3038, 0.5, 0.0595], ["As", "1b", 0.7644, 0.5, 0.814]], "relaxed_in": "r²SCAN", "starting_structure": "a calculated one from the Open Quantum Materials Database"}, "ground_state": {"method": "r²SCAN", "program": "our DFT code", "energy_above_hull_meV_per_atom": 37, "band_gap_eV": 0.0, "magnetic_order": "none"}, "repeats": [{"of": "relaxation and ground state", "report": ["VASP relaxed Zr₂TiNi₃PdAs₄ again in r²SCAN, from our DFT code's structure but with its own starting spins, with VASP's own PAW files and energies of the elements. Our DFT code's values are in brackets.", "It has space group Pm, with a = 6.349 Å (6.350 Å), b = 3.780 Å (3.780 Å), c = 7.370 Å (7.374 Å), β = 90.89° (90.90°), and no atom shifted by more than 0.005 Å within the cell.", "Formation energy: −0.829 eV per atom (−0.825).", "Volume: 16.08 Å³ per atom (16.09).", "Gap in HSE06: 0.00 eV (0.00).", "Gap in r²SCAN: 0.00 eV (0.00)."], "run_times": {"this_calculation": ["The learned potential PET-OMat, finite-difference Hessian to precondition DFT's relaxation, 2 runs (11 atoms): 10 s each on 4 vCPUs (Intel Xeon).", "Our DFT code, HSE06 single point with band energies (11 atoms, 8 k-points, bands at 3 k-points): 15 s on 16 vCPUs (AMD EPYC)."]}}], "notes_on_the_results": {"notes": ["The valence and conduction bands overlap, by at least 0.40 eV."]}, "run_times": {"this_property": ["Our DFT code, HSE06 single point with band energies (11 atoms, 105 k-points, bands at 16 k-points): 55 s on 16 vCPUs (AMD EPYC)."]}}